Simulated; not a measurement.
{"formula": "NaErO2", "space_group": "C2/c", "property": "point defect", "of": {"defect": "Mg on Na's site", "site": ["Na", "4e", 0, 0.8198, 0.25]}, "method": {"name": "HSE06 supercell at one k-point, with the atoms held where r²SCAN left them after a search in PBEsol, and corrected for its size", "program": "VASP 6.6.1, with our DFT code for the band gap and the permittivities, and pydefect 0.10.1 for the correction"}, "notes": ["Only the nearest neighbours are listed, so longer bonds may be left out.", "The remaining notes are on the crystal's structure and ground state.", "Er is calculated as trivalent, with its 4f electrons held in the core, so their moment and levels are left out. Its PAW file is pslibrary's, regenerated with an added f projector that was set by agreement with VASP.", "The gap in r²SCAN is usually too narrow, but the 4f levels that are left out, above all Pr's and Tb's, can really lie inside a wide gap, and make the real one narrower still."], "caution": "Some of these results are doubtful; see the notes after them.", "structure": {"cell": {"a": 6.565, "b": 13.037, "c": 5.847, "beta": 122.92}, "sites": [["Na", "4e", 0, 0.0557, 0.25], ["Na", "4e", 0, 0.8198, 0.25], ["Er", "4e", 0, 0.3067, 0.25], ["Er", "4e", 0, 0.5672, 0.25], ["O", "8f", 0.2056, 0.4365, 0.2082], ["O", "8f", 0.2296, 0.3119, 0.7099]], "relaxed_in": "r²SCAN", "starting_structure": "a measured one from the Crystallography Open Database"}, "values": {"host_band_gap_eV": 5.87, "stable_charges": [1, 0], "further_charges_may_be_stable": true, "transition_levels": [{"charges": "+1/0", "above_valence_band_eV": null, "below_conduction_band_eV": null}]}, "ground_state": {"method": "r²SCAN", "program": "our DFT code", "energy_above_hull_meV_per_atom": 0, "magnetic_order_without_4f_moments": "none"}, "notes_on_the_results": {"notes": ["Charges from +1 to −1 were calculated, in a supercell of 64 atoms whose images lie 9.8 Å apart. There, at one mean-value k-point, away from Γ, VASP relaxed 13 defect structures with PBEsol, and then, with r²SCAN, the best at each charge that the defect held. A relaxation stops, often at its first step in the second functional, once it is predicted to gain under 4 meV more in the first or 8 meV in the second, and that gain is counted. One that runs out of steps may have up to 50 meV left. The size correction (after Kumagai and Oba) uses a static permittivity of 10.8 to 19.1 by axis. Of two sites it is on the one that is lowest at a charge of +1, by 0.14 eV in PBEsol. Its other charges were started only there, and on another site its levels may differ.", "VASP then ran HSE06 on two of the defect's structures and on the perfect cell, with the atoms held. Those are the states that were stable in r²SCAN or might become so, and the hybrid hasn't tested any other charge. The valence-band top is the perfect cell's highest level, moved by r²SCAN's step from its k-point to the true top, and the gap of 5.9 eV is HSE06's by our DFT code. The 4f electrons of Er are held in the core, so any band edge, level or trapping that they would bring is left out.", "As the Fermi level rises through the gap, the defect's charge goes from +1 to 0. (+1/0) isn't settled: at a charge of 0, the study in r²SCAN, with self-interaction taken out, traps its electron, and the hybrid binds it less than that study does, and by under 0.6 eV if at all, on a structure from that study. It isn't known whether the defect can turn negative.", "Counting from the valence-band top, the study from r²SCAN's energies, in the same gap, has (+1/0) at 5.35 eV. That study's energy at a charge of 0 isn't plain r²SCAN's, whose self-interaction tends to spread a carrier. The trapped electron's energy is taken from its orbital, as calculated in the same structure without that carrier.", "At a charge of +1, it has 5 O at 2.15 to 2.25 Å, where Na had 6 O at 2.37 to 2.65 Å (of which 1 O is now 2.93 Å away).", "With self-interaction taken out, the study in r²SCAN traps an electron 0.52 eV from the conduction-band bottom, at a charge of 0. Methods can differ by half an eV or more on such a carrier, even on one structure.", "At a charge of −1 the extra electrons spread widely from each of the search's usual starting structures that settled in PBEsol, whose conduction band lies too low. So four distorted starting structures were relaxed again at a k-point where that band lies 0.55 eV higher. The lowest structure that kept those electrons localised was relaxed in r²SCAN at the usual k-point, and kept them there too.", "These further numbers aren't settled. A state at a charge of 0 isn't counted, since a carrier is bound less than in r²SCAN with its self-interaction taken out. If it is counted, then by HSE06's own states, at +1 and 0, (+1/0) lies 0.12 eV inside the conduction band.", "No starting structure put a second electron into the first one's distortion, so a state with two may lie lower than any here, which would deepen its level or add one.", "HSE06 often makes so wide a gap too narrow, by a few tenths of an eV or, in the widest, by over 2 eV, so levels may lie further from one edge or both than is given, and one just inside the true gap may be missed."], "on_the_method": {"known_error": "Twenty donors' levels were 0.13 eV from measured ones on average, but the eight deeper than 0.1 eV were 0.3 off and the worst 1.2."}}, "run_times": {"this_property": ["Our DFT code, r²SCAN single point (16 atoms, 48 k-points): 14 s on 4 vCPUs (AMD EPYC).", "Our DFT code, HSE06 single point with band energies (16 atoms, 36 k-points, bands at 2 k-points): 74 s on 16 vCPUs (AMD EPYC).", "Our DFT code, r²SCAN single point with band energies (16 atoms, 90 k-points, bands at 4 k-points): 19 s on 4 vCPUs (AMD EPYC).", "Our DFT code, r²SCAN DFPT Γ-point phonons, permittivity and Born charges with their ground state (16 atoms, 48 k-points, 576-point k-mesh for the field's response in a reduced basis): 6.7 min on 16 vCPUs (AMD EPYC).", "pydefect, finite-size charge corrections, 25 runs: 2 to 5 s each on 4 vCPUs, summing to 59 s.", "Its runs, timed or not, include those on the perfect crystal, and the semilocal search for the defect's structures."]}}